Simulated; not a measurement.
{"formula": "Zr5GaSn3", "space_group": "P6_3/mcm", "property": "a calculation that gave no result", "of": {"calculation": "a search for hops in a learned potential", "settings": {"ion": "Zr", "by": "vacancy"}}, "method": {"name": "a search for hops in a learned potential, for the crystal as relaxed in r²SCAN", "program": "UPET 0.3.1, and the DFT code"}, "structure": {"cell": {"a": 8.697, "c": 5.892}, "sites": [["Zr", "4d", "1/3", "2/3", 0], ["Zr", "6g", 0.2647, 0, 0.25], ["Ga", "2b", 0, 0, 0], ["Sn", "6g", 0.6111, 0, 0.25]], "relaxed_in": "r²SCAN", "starting_structure": "a measured one from the Crystallography Open Database"}, "ground_state": {"method": "r²SCAN", "program": "dft", "energy_above_hull_meV_per_atom": 0, "magnetic_order": "none"}, "notes_on_the_results": {"notes": ["No barrier is given for Zr by vacancies in all three directions, since the lowest path that was found between Zr's own sites needs a hop of 3.56 Å, while Ga's lie 2.73 Å from them, so that a cycle of jumps through those, which isn't tried, may be lower. So DFT had no sound path to calculate. The search ran in the learned potential PET-MAD, in a supercell of 54 atoms that repeats every 10.5 Å, with the crystal's lattice held. The vacancy and its saddles were then relaxed again in a cell of 324 atoms (18.4 Å), whose energies are given. The vacancy is lowest at Zr1. It is 0.18 eV higher at Zr2. Energies are counted from the vacancy's lowest form. The vacancy's lowest hops are one from Zr1 to Zr1, of 2.95 Å along c, with its saddle at 1.51 eV; one from Zr1 to Zr2, of 3.56 Å, at 2.75 eV. Of 6 candidate hops, 2 were followed to a saddle. The search dropped 3 of the 6 beforehand, for lying over about 5 eV halfway or for sliding to another resting place. As the potential relaxes them, without DFT, the hops that it followed to a saddle cross the crystal in all three directions at 2.75 eV, which fails a check and may be far off. That figure doesn't count as a value. Every barrier, place, length and energy here, but the perfect crystal's, comes from structures that the learned potential relaxed and DFT didn't. In the supercell the potential has 1.50 eV for the saddle that limits its own easiest path, and on the same structures, with no atom moved, a second potential, PET-OMat, has 1.81 eV."]}, "run_times": {"this_calculation": ["The learned potential PET-MAD, relaxations and nudged elastic bands for a vacancy's hops, then single points of the smaller cell in PET-OMat (53 atoms, at least 2 paths, minima and saddles relaxed again with 323 atoms): 96 s on 16 vCPUs (AMD EPYC)."]}}